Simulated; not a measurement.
{"formula": "Zr2Ga2Al", "space_group": "C2/m", "property": "orbital make-up of the electronic states", "method": {"name": "r²SCAN, with Löwdin's projections of the states", "program": "our DFT code", "known_error": "In our tests on 61 crystals, our DFT code and VASP agreed within 0.05 eV on a centre and 1 point on a share nine times in ten, but another choice of orbitals often changes a share by 10 to 60% of itself, and typically moves a centre by 0.1 eV, or by 0.3 for an early metal's d and 0.7 for a metal's p."}, "notes": ["Our DFT code projects the states on free atoms' orbitals, made orthogonal by Löwdin's method, and our own script averages over energy, so counts and shares are approximate.", "A shell's centre is the mean energy of the middle 80% of its filled states, over all its element's atoms, and its marks are the means around their 10% and 90% points. Its count includes its share of the bonds, so a formally empty shell has one too.", "Energies are from the Fermi level, and states are counted down to −17 eV. A shell may have gaps between its marks, so its centre is a mean and needn't be a level. Weight in a distant band can pull a mark far out, and the centre too.", "Densities of states are of both spins, and are converged to about 5%, except beside narrow peaks and in dips. Those at the Fermi level are averaged over about 0.1 eV, so beside a steep edge they take in its tail.", "The rest of the states lies in shells that aren't named, such as most elements' outer s, or in no orbital, as between the atoms. Most metals' empty p shells aren't projected on, so their neighbours' counts and shares take in part of that weight."], "caution": "The crystal's structure or ground state is in some doubt; see the notes after the results.", "values": {"filled_shells": {"Zr 4d": {"electrons_per_atom": 3.1, "centre_eV": -1.7, "lower_mark_eV": -5.4, "upper_mark_eV": -0.4}, "Ga 4s": {"electrons_per_atom": 1.0, "centre_eV": -6.98, "lower_mark_eV": -9.3, "upper_mark_eV": -3.1}, "Ga 4p": {"electrons_per_atom": 2.4, "centre_eV": -2.89, "lower_mark_eV": -6.8, "upper_mark_eV": -1.0}, "Al 3p": {"electrons_per_atom": 2.1, "centre_eV": -3.53, "lower_mark_eV": -8.2, "upper_mark_eV": -1.0}}, "states_at_the_fermi_level_per_eV_per_atom": 0.41, "mean_states_per_eV_per_atom_in_ranges_from_the_fermi_level": {"−1.5 to 0 eV": 0.63, "−0.3 to 0 eV": 0.42, "0 to 0.3 eV": 0.39, "0 to 1.5 eV": 0.36}, "shares_at_the_fermi_level_percent": {"Zr 4d": 77, "Ga 4p": 13, "Al 3p": 5, "Ga 4s": 1, "the rest": 4}, "states_at_the_fermi_level_per_eV_per_atom_of_its_element": {"Zr 4d": 0.79, "Ga 4s": 0.01, "Ga 4p": 0.13, "Al 3p": 0.11}}, "structure": {"cell": {"a": 10.382, "b": 3.971, "c": 9.883, "beta": 116.11}, "sites": [["Zr", "4i", 0.0114, 0, 0.18], ["Zr", "4i", 0.1913, 0, 0.6097], ["Ga", "4i", 0.3639, 0, 0.9392], ["Ga", "4i", 0.4621, 0, 0.6033], ["Al", "4i", 0.2923, 0, 0.1681]], "relaxed_in": "r²SCAN", "starting_structure": "a calculated one from the Alexandria database"}, "ground_state": {"method": "r²SCAN", "program": "our DFT code", "energy_above_hull_meV_per_atom": 19, "magnetic_order": "none"}, "notes_on_the_results": {"notes": ["Within 1.5 eV of the Fermi level the density of states, per eV and atom and averaged over about 0.1 eV, is highest (0.91) at the lower end of that range. Within 1.5 eV of the Fermi level it is lowest (0.24) at +0.60 eV.", "The remaining notes are on the crystal's structure and ground state.", "The crystal lies 19 meV per atom above another structure of this formula, one built by analogy with a form of Hf₂Ga₂Al, in space group Fdd2."]}, "run_times": {"this_property": ["Our DFT code, r²SCAN single point with density of states (10 atoms, 10×10×10 k-mesh, 18×18×18 k-mesh for the density of states): 88 s on 16 vCPUs (AMD EPYC)."]}}